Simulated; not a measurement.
{"formula": "GaAs", "space_group": "F-43m", "property": "a dopant's or impurity's charge states, levels and formation energy", "of": {"defect": "interstitial N"}, "series": ["Guests between the atoms in GaAs (F-43m)", "N between the atoms in different crystals"], "results": {"r²SCAN": {"method": {"name": "r²SCAN supercell at one k-point, searched from several starting structures in PBEsol, corrected for its size, and set against HSE06's band edges, with the energies of the states that are stable or nearly so from a larger supercell of 128 atoms at four k-points", "program": "VASP 6.6.1 for the supercells and the alignment of the band edges, and our DFT code for the host's permittivities, gap in HSE06 and competing phases, with our own scripts for the search, the relaxations and the size correction", "known_error": "As it's run here, against 10 measured levels of interstitials (all in Si or Ge), this method was 0.08 eV off on average, or 7% of the gap (18% at worst), where guessing mid-gap is 27% off. Any that it didn't find in the gap (2) count as at its edge. That passed our mark. The tests of the method as it's run here weren't blind: the calculation, and our rules for which values count, were refined after results on those cases had been seen, though nothing was fitted to them. Localised holes have come out as much as 0.8 eV too deep, which for Zn in Ga₂O₃ was 108% of the measured depth. Formation energies were checked only for 8 interstitial 3d metals in Si, and were 0.43 eV (16%) from measured ones on average, and mostly too low.", "formation_energies": "They are VASP's, all raised by 0.10 eV, which is our DFT code's difference from it on single points at a charge of −1, each with its own elements. That is because VASP's PAW files here are lighter."}, "values": {"host_band_gap_in_HSE06_eV": 1.36, "stable_charges": [1, 0, -1], "transition_levels": [{"charges": "+1/0", "above_valence_band_eV": null, "below_conduction_band_eV": null}, {"charges": "0/-1", "rests_on": "the carrier's orbital in the distorted cell without it, which avoids self-interaction", "above_valence_band_eV": 0.91, "below_conduction_band_eV": 0.45, "kind": "hole localised at the defect"}], "formation_energy_with_fermi_level_at_valence_band_top_eV": {"+1": 3.88, "0": 3.9, "-1": 4.8, "-3": 8.39}, "formation_energy_with_fermi_level_in_mid_gap_eV": 3.9, "growth_for_these_energies": {"favours_the_defect": "most", "chemical_potentials_from_elements_at_0_K_eV": {"N": -1.03}, "in_equilibrium_with": ["N₂ gas at 1000 K and 1 bar"]}, "unpaired_electrons": {"+1": 0, "0": 1, "-1": 0}}, "bader_charges": {"method": "Bader's partition of r²SCAN's density in our DFT code, on VASP's structures and spins, in units of e. They are usually much smaller than formal charges.", "by_the_cell's_charge": {"+1": {"guest": -1.52, "nearest_neighbours": [{"element": "Ga", "count": 2, "mean_charge": 1.01, "in_the_perfect_crystal": 0.77}, {"element": "As", "count": 1, "mean_charge": 0.37, "in_the_perfect_crystal": -0.77}]}, "−1": {"guest": -1.54, "nearest_neighbours": [{"element": "Ga", "count": 2, "mean_charge": 1.05, "in_the_perfect_crystal": 0.77}, {"element": "As", "count": 1, "mean_charge": -0.02, "in_the_perfect_crystal": -0.77}]}}}, "second_code": {"method": "Our DFT code repeated the stable states in r²SCAN as single points on VASP's structures and spins, with its own PAW files and its own energies of the elements. It then searched each for a lower electronic state, with the spin free and the atoms held. The structures, the band edges, any change in a larger supercell and any hydrogen-like estimate are taken from the first calculation, so those aren't checked. For a localised carrier only the closed shell at its structure was repeated, since its energy is taken from that.", "levels_above_valence_band": {"(0/−1)": {"VASP_eV": 0.91, "dft_eV": 0.9, "difference_as_percent_of_the_gap": -0.5}}, "formation_energy_from_the_elements_in_mid_gap": {"VASP_eV": 2.77, "dft_eV": 2.87, "difference_as_percent": 3.4}, "search_by_charge": {"+1": "It found no state more than 0.05 eV lower.", "−1": "It found no state more than 0.05 eV lower."}}}, "HSE06": {"method": {"name": "HSE06 supercell at one k-point, with the atoms relaxed from where r²SCAN left them after a search in PBEsol, and corrected for its size, with r²SCAN's changes of energy in a larger supercell of 128 atoms at four k-points", "program": "Our DFT code, after the semilocal runs in VASP 6.6.1, with our own scripts for the search, the relaxations and the size correction", "known_error": "As it's run here, against 9 measured levels of interstitials (all in Si or Ge), this method was 0.13 eV off on average, or 12% of the gap (28% at worst), where guessing mid-gap is 26% off. Any that it didn't find in the gap (2) count as at its edge. That missed our pass mark, since it lacked over a fifth of the levels. It gave no value for 1 more. The tests of the method as it's run here weren't blind: the calculation, and our rules for which values count, were refined after results on those cases had been seen, though nothing was fitted to them. It usually binds a localised hole less deeply than the study in r²SCAN does."}, "values": {"host_band_gap_eV": 1.36, "stable_charges": [1, 0, -1], "transition_levels": [{"charges": "+1/0", "above_valence_band_eV": 0.09, "below_conduction_band_eV": 1.26}, {"charges": "0/-1", "above_valence_band_eV": 0.83, "below_conduction_band_eV": 0.53}]}}, "DD-RSH-CAM": {"method": {"name": "DD-RSH-CAM supercell at one k-point, with the atoms relaxed from where r²SCAN left them after a search in PBEsol, and corrected for its size, with r²SCAN's changes of energy in a larger supercell of 128 atoms at four k-points", "program": "Our DFT code, after the semilocal runs in VASP 6.6.1, with our own scripts for the search, the relaxations and the size correction", "known_error": "As it's run here, against 9 measured levels of interstitials (all in Si or Ge), this method was 0.23 eV off on average, or 20% of the gap (54% at worst), and mostly too high, where guessing mid-gap is 26% off. Any that it didn't find in the gap (2) count as at its edge. That missed our pass mark, since it lacked over a fifth of the levels. It gave no value for 1 more. The tests of the method as it's run here weren't blind: the calculation, and our rules for which values count, were refined after results on those cases had been seen, though nothing was fitted to them. Localised holes have come out over 1 eV too deep, which for Li in MgO is over 150% of the measured depth."}, "values": {"host_band_gap_eV": 1.57, "stable_charges": [1, 0, -1], "transition_levels": [{"charges": "+1/0", "above_valence_band_eV": 0.17, "below_conduction_band_eV": 1.41}, {"charges": "0/-1", "above_valence_band_eV": 0.87, "below_conduction_band_eV": 0.7}], "capture_of_a_carrier": {"charge_before": 0, "captures": "electron", "zero_phonon_line_eV": 0.7, "relaxation_energy_eV": 0.47, "mean_phonon_energy_meV": 32, "huang_rhys_factor": 14.6, "classical_barrier_to_nonradiative_capture_eV": 0.03, "emission_peak_if_radiative_eV": null, "emission_width_at_300_K_eV": null}}}}, "formation_energy_from_the_elements_in_mid_gap": {"about": "The guest comes from its element at 0 K, and any atom that it replaces returns to its own, so no compound limits their chemical potentials. The Fermi level is in the middle of HSE06's gap, and each method has its own lowest charge there. The elements have r²SCAN's structures and magnetic orders in each method, but for weak moments and moves worth under 0.05 eV, and any change that r²SCAN found in a larger supercell is added in each. Unless it's noted otherwise, the r²SCAN and rev-vdW-DF2 values are VASP's, shifted by our DFT code's difference from it on single points in r²SCAN. The HSE06 value comes from the same code and supercells as its levels, with no dispersion forces. The rev-vdW-DF2 value comes from single points in VASP on r²SCAN's structures and spins, at each charge within 0.5 eV of the lowest in r²SCAN. HSE06's and rev-vdW-DF2's formation energies haven't been checked against measurements.", "r²SCAN": {"program": "VASP, shifted towards our DFT code", "charge": 0, "energy_eV": 2.87}, "HSE06": {"program": "our DFT code", "charge": 0, "energy_eV": 3.23, "by_charge_with_fermi_level_at_valence_band_top_eV": {"+1": 3.13, "0": 3.23, "−1": 4.06}}, "rev-vdW-DF2": {"no_value": "In r²SCAN the state in mid-gap has a localised carrier that this functional isn't expected to hold, so it wasn't run."}, "agreement": {"on_the_sign": "they agree", "spread_eV": 0.36, "spread_as_percent_of_the_mean_size": 12}}, "explaining_quantities": {"about": "These are for the first supercell, and the charges that came out stable, except those whose energy is only an estimate. Each functional relaxes from the last one's structure, and stops once it's predicted to gain under 8 meV more (16 in r²SCAN, after its first step), so distances may be a few hundredths of an Å off its own minimum, or still the last one's. One k-point can split bonds that should be equal, by as much as 6% for a soft centre in a narrow gap, and so a splitting of that size doesn't show a real distortion. A guest's move off its site may be false too. Orbitals are Kohn–Sham ones at the supercell's one k-point, which misses the band edges, and count from that functional's own valence-band top with no correction for the cell's charge, so they aren't transition levels. The nearest atoms needn't all be bonded.", "host_band_edges_on_r²SCAN's_structure_with_the_mean_potentials_aligned": {"r²SCAN": {"valence_band_top_eV": 0.0, "conduction_band_bottom_eV": 0.93}}, "host_static_permittivity_in_r²SCAN_principal_values": [13.6, 13.6, 13.6], "r²SCAN": {"moments_and_shares": "within VASP's atomic spheres", "by_charge": {"+1": {"nearest_atoms_Å": {"As": [1.76, 3.29], "Ga": [1.92, 1.93]}, "largest_move_of_a_host_atom_Å": 0.63, "the_cell's_moment_μB": 0, "highest_filled_orbital": {"eV": -0.26, "percent_on_the_guest": 3}, "lowest_empty_orbital": {"eV": 0.22, "percent_on_the_guest": 7}}, "0": {"nearest_atoms_Å": {"As": [1.8, 3.35], "Ga": [1.9, 1.91]}, "largest_move_of_a_host_atom_Å": 0.68, "percent_of_the_trapped_carrier_on_the_guest": 7}, "-1": {"nearest_atoms_Å": {"As": [1.83, 3.32], "Ga": [1.86, 1.91]}, "largest_move_of_a_host_atom_Å": 0.86, "the_cell's_moment_μB": 0, "highest_filled_orbital": {"eV": 0.37, "percent_on_the_guest": 16}, "lowest_empty_orbital": {"eV": 1.88, "percent_on_the_guest": 0}}}}, "DD-RSH-CAM": {"moments_and_shares": "Hirshfeld's and Voronoi's, in our DFT code", "by_charge": {"+1": {"nearest_atoms_Å": {"As": [1.75, 3.31], "Ga": [1.92, 1.93]}, "largest_move_of_a_host_atom_Å": 0.65, "the_cell's_moment_μB": 0, "highest_filled_orbital": {"eV": -0.32, "percent_on_the_guest": 2}, "lowest_empty_orbital": {"eV": 0.63, "percent_on_the_guest": 7}}, "0": {"nearest_atoms_Å": {"As": [1.78, 3.28], "Ga": [1.88, 1.9]}, "largest_move_of_a_host_atom_Å": 0.74, "the_cell's_moment_μB": 1, "moment_on_the_guest_μB": 0.07, "highest_filled_orbital": {"eV": 0.01, "percent_on_the_guest": 5}, "lowest_empty_orbital": {"eV": 1.31, "percent_on_the_guest": 6}}, "-1": {"nearest_atoms_Å": {"As": [1.82, 3.32], "Ga": [1.85, 1.9]}, "largest_move_of_a_host_atom_Å": 0.86, "the_cell's_moment_μB": 0, "highest_filled_orbital": {"eV": 0.32, "percent_on_the_guest": 10}, "lowest_empty_orbital": {"eV": 2.4, "percent_on_the_guest": 1}}}}}, "structure": {"host": {"relaxed_in": "r²SCAN", "relaxed_by": "our DFT code", "cell": {"a": 5.668}, "sites": [["Ga", "4a", 0, 0, 0], ["As", "4c", 0.25, 0.25, 0.25]], "starting_structure": "a measured one from the Crystallography Open Database"}, "defect_in_r²SCAN": {"supercell_vectors_Å": [[-8.502, 0.0, 8.502], [0.0, 8.502, 8.502], [-8.502, 8.502, 0.0]], "the_16_nearest_atoms_from_the_guest_by_charge_Å": {"+1": [["As", -0.19, -1.75, -0.01], ["Ga", 1.21, 0.57, -1.38], ["Ga", -1.4, 0.59, 1.19], ["As", 2.76, 1.8, -0.01], ["As", -0.07, 1.8, 2.8], ["As", -0.19, 1.75, -2.94], ["Ga", 1.4, -2.75, 1.51], ["As", -3.0, 1.78, -0.16], ["Ga", -1.72, -2.69, -1.63], ["Ga", 1.33, 3.23, 1.38], ["Ga", -1.57, 3.21, -1.54], ["As", 2.62, -1.04, -2.83], ["As", 2.69, -1.12, 2.75], ["As", -2.84, -1.07, 2.63], ["Ga", 4.12, 0.28, 1.33], ["As", -3.0, -1.12, -2.94]], "0": [["As", -0.04, -1.8, -0.03], ["Ga", 1.25, 0.57, -1.31], ["Ga", -1.32, 0.56, 1.25], ["As", 2.83, 1.79, 0.02], ["As", 0.02, 1.79, 2.83], ["As", -2.9, 1.78, -0.1], ["As", -0.09, 1.78, -2.91], ["Ga", 1.52, -2.75, 1.51], ["Ga", -1.59, -2.73, -1.59], ["Ga", 1.42, 3.22, 1.42], ["Ga", -1.49, 3.21, -1.5], ["As", 2.68, -1.02, -2.75], ["As", -2.75, -1.03, 2.69], ["As", 2.79, -1.13, 2.8], ["As", -2.88, -1.13, -2.87], ["Ga", 1.37, 0.3, 4.21]], "-1": [["As", 0.43, -1.7, -0.51], ["Ga", -1.29, 0.5, 1.24], ["Ga", 1.24, 0.65, -1.3], ["As", 0.05, 1.81, 2.78], ["As", -2.84, 1.78, -0.11], ["Ga", 1.45, -2.71, 1.37], ["Ga", -1.46, -2.69, -1.51], ["As", 2.89, 1.84, -0.01], ["As", -0.06, 1.83, -2.95], ["Ga", 1.47, 3.25, 1.4], ["Ga", -1.47, 3.24, -1.52], ["As", -2.7, -1.02, 2.64], ["As", 2.77, -0.92, -2.82], ["As", 2.81, -1.15, 2.72], ["As", -2.8, -1.14, -2.88], ["Ga", 1.43, 0.32, 4.14]]}}}, "notes": {"on all the methods": ["Charges from +1 to −3 were calculated, in a supercell of 54 atoms whose images lie 12.0 Å apart. There, at one mean-value k-point, away from Γ, VASP relaxed 75 defect structures with PBEsol, and then, with r²SCAN, the best at each charge that the defect held. A relaxation stops, often at its first step in the second functional, once it is predicted to gain under 4 meV more in the first or 8 meV in the second (16 after its first step), and that gain is counted. One that runs out of steps may have up to 50 meV left. The size correction (after Kumagai and Oba) uses a static permittivity of 13.6. Of the structures in PBEsol, 36 began from random places, at charges of +1, 0 and −1. Where PBEsol left other forms near the best there, the lowest few were relaxed in r²SCAN too. Last, four in PBEsol began from the best structure of a nearby charge. That stage, with its finds carried to nearby charges, lowered the first supercell's own state by 0.08 eV at +1, 0.66 eV at 0 and 0.11 eV at −1.", "Only its likeliest places and some random ones were calculated, so a lower one may have been missed.", "A guest that takes a host atom's site, and leaves that atom between the others, can count as this defect too, but the search often misses such forms. The values aren't compared with those of the two as separate defects, which may cost less.", "Only the nearest neighbours are listed, so longer bonds may be left out.", "Every value leaves out spin–orbit coupling, which in r²SCAN narrows the host's gap by 0.11 eV (11%).", "The host was relaxed with its symmetry kept. On a coarser k-mesh that both codes took, VASP's gap with the supercell's PAW files differs from our DFT code's in HSE06 by −0.016 eV (−1.2%), and in DD-RSH-CAM by −0.075 eV (−4.7%). The conduction-band bottom is set by our DFT code's gap, so depths below it from VASP's cells would change by as much against VASP's own.", "DD-RSH-CAM's share of exact exchange comes from the electronic permittivity in r²SCAN, and wasn't made self-consistent. Fitted to the screening in the random-phase approximation on r²SCAN's bands, its inverse range is 1.20 Å⁻¹.", "The search can still miss a lower structure. In 91 settled defects of a random sample, twelve further random starting structures at each charge that they held lowered the least energy at some Fermi level by over 0.1 eV in 11, in r²SCAN's first supercell. The median of those falls was 0.4 eV (17% of the gap), and the largest 1.9 eV. Counting unstable charges too, 27 of 424 states fell by over 0.1 eV. This record's values include no such further random structures.", "At a charge of +1 and −1, the stage with random starts replaced the search's earlier state, for a gain of under 0.5 eV. That earlier state didn't go on to any larger supercell or hybrid, where it could be the lower. ", "To scale any error here, 0.1 eV is 7.4% of this crystal's gap in HSE06. The tests and other runs of ours that the methods' notes cite mostly used earlier builds of the programs."], "on r²SCAN": ["Aligned by the mean electrostatic potential, HSE06's valence-band top lies 0.17 eV below r²SCAN's, and its conduction-band bottom 0.25 eV above r²SCAN's, whose gap is 0.93 eV with the supercell's settings. Unless it is said below, a deep level stays put while those edges move, so its depth changes by that edge's shift.", "With r²SCAN, VASP also relaxed the states that are stable or nearly so in a larger supercell, of 128 atoms whose images lie 16.0 Å apart, and corrected them likewise. That changed their energies by +0.20 eV at +1, +0.07 eV at 0, +0.16 eV at 0 with the hole trapped, +0.16 eV at 0 with the hole trapped in another way and +0.14 eV at −1. In that cell they and the perfect crystal were last relaxed with four k-points in place of one, which by itself changed their energies by up to 0.14 eV, except that a state with a trapped or a widely spread carrier kept one, and takes that change from a state without it. The results include those changes, while the structures and the relaxation that follows a capture are the first cell's. Any other charge takes the change of the nearest one that was repeated without a trapped carrier. Counting from the valence-band top, the first cell alone gave (+1/0) unsettled at 0.06 eV; (0/−1) at 0.92 eV. A still larger cell might move the formation energy by up to as much again, either way.", "The level (+1/0) isn't settled, since if the localised hole comes out too deep, it comes out too near the valence band. The crossing (+1/−1) doesn't depend on that, and lies 0.46 eV above the valence-band top. At the level (0/−1) the hole is localised on a single As (one with 3 Ga and 1 N neighbours). Its energy is taken from the orbital that it empties, in the distorted cell with that orbital filled, since r²SCAN would spread it out, and moves with the valence-band top from r²SCAN to HSE06.", "At a charge of 0 the defect has the localised hole. 49% of its orbital is on one As, with 7% on one N nearby. The As moves 0.67 Å relative to those neighbours.", "From its element at 0 K, whatever else that would form, it costs 1.03 eV less.", "The following capture's numbers are only for information, and aren't settled, since the carrier is loosely trapped, and in an earlier test in GaN such a one's emission came out 0.8 eV too low, or 23% of its gap. At a charge of 0 the defect can capture an electron from the conduction-band bottom, which frees 0.45 eV. Its luminescence isn't settled, since in one parabola the forces would account for under half of the relaxation within the cell (as where a bond forms or breaks, or more rarely where one k-point sets the two states' unlike orientations apart in energy), so these numbers are only for information. The atoms then move, by 6.0 amu^½ Å in mass-weighted distance, and give 0.76 eV to phonons, which is more than that, so it gives off no light. Of that relaxation, 0.05 eV is the correction for the cell's size, mostly for the ions' polarisation beyond it. The motion and its forces are only those within the cell. By the forces that set off that motion, the phonons' mean energy is 18 meV, and so the Huang–Rhys factor is 42. The two states' parabolas cross 0.03 eV up, which is the classical barrier to capture without light. Any error in HSE06's gap passes into these energies.", "These numbers aren't settled, and are only for information. Counted from the valence-band top, the runs put the level (+1/0) at 0.02 eV.", "With the Fermi level at the valence-band top, the formation energy is 7.27 eV at a charge of −2. By these runs that charge is never stable, and in a larger cell the defect may not keep it.", "N₂ is taken as no richer than at 1000 K and 1 bar, and all else is at 0 K.", "In GaN, two holes that spread as far over their neighbours as this one still came out about 0.2 eV too deep, or 6% of its gap, in the larger supercell.", "The chemical potentials rest on energies at 0 K in r²SCAN, by our DFT code, of the elements, the host and any competing phases, each relaxed within its symmetry and searched for lower magnetic states in small cells. Those phases were picked from lists of known and predicted crystals by earlier calculations and learned potentials' estimates, so one may have been missed. Unmeasured cells that seem to be only the host with a little of the guest weren't counted."], "on HSE06": ["Our DFT code then relaxed the perfect cell and seven of the defect's structures in HSE06, on the same lattice. The perfect cell's atoms hardly moved. The valence-band top is the perfect cell's highest level, moved by HSE06's step from its k-point to the true top, and the gap of 1.4 eV is HSE06's by our DFT code.", "At each structure's end our DFT code searched for a lower electronic state, with the net spin free. The atoms were held in that search, so it can miss a state that is lower only once they have moved. For the states that count it found none more than 0.03 eV lower.", "With r²SCAN, VASP also relaxed the states that are stable or nearly so in a larger supercell, of 128 atoms whose images lie 16.0 Å apart, and corrected them likewise. That changed their energies by +0.20 eV at +1, +0.16 eV at 0 and +0.14 eV at −1. In that cell they and the perfect crystal were last relaxed with four k-points in place of one, which by itself changed their energies by up to 0.14 eV, except that a state with a trapped or a widely spread carrier kept one, and takes that change from a state without it. HSE06 wasn't run in that cell, and its energies at those charges are given the same changes. Any other charge takes the change of the nearest one that was repeated without a trapped carrier. Where its own hole is spread and not trapped, that state takes the change of the one without it.", "As the Fermi level rises through the gap, the defect's charge goes from +1 to 0, then −1. (+1/0) lies 0.09 eV above the valence-band top and 1.26 eV below the conduction-band bottom. (0/−1) lies 0.83 eV above the valence-band top and 0.53 eV below the conduction-band bottom.", "Counting from the valence-band top, the study from r²SCAN's energies, in the same gap, has (+1/0) unsettled at 0.02 eV; (0/−1) at 0.91 eV. That study's energy at a charge of 0 isn't plain r²SCAN's, whose self-interaction tends to spread a carrier. The trapped hole's energy is taken from its orbital, as calculated in the same structure without that carrier.", "The defect's own relaxation in HSE06 gained 0.03 eV at +1, 0.04 eV at 0, 0.01 eV at −1, 0.02 eV at −2 and 0.01 eV at −3. With self-interaction taken out, the study in r²SCAN traps a hole 0.91 eV from the valence-band top, at a charge of 0. Methods can differ by half an eV or more on such a carrier, even on one structure.", "At a charge of 0 the defect can capture an electron from the conduction-band bottom, which frees 0.53 eV. The atoms then move, by 3.7 amu^½ Å in mass-weighted distance, and give 0.50 eV to phonons, so the emission peaks at 0.03 eV. Of that relaxation, 0.05 eV is the correction for the cell's size, mostly for the ions' polarisation beyond it. The motion and its forces are only those within the cell. By the forces that set off that motion, the phonons' mean energy is 32 meV, and so the Huang–Rhys factor is 15. That makes the band 0.30 eV wide at half its height in the cold, and 0.40 eV at 300 K. The two states' parabolas cross 0.00 eV up, which is the classical barrier to capture without light. Any error in HSE06's gap passes into these energies. Stiff modes rule the phonons' mean energy, so the Huang–Rhys factor is a lower bound. By these energies so much of what the capture frees goes to phonons that it would hardly give light, so its peak and width are only for information. This hybrid's light, as it's calculated here, wasn't checked against measurement. This capture's relaxation rests on one k-point in the first supercell, and has no usable check on more. ", "The level (+1/0) lies so near the valence-band top that the charge +1 may not be stable.", "The search can miss holes that are trapped on separate anions, and the hybrid was given a further start for them only where its notes say so, on one choice of atoms. So a state with several holes may lie lower than any here, by some tenths of an eV or more, which would move or add levels on the valence band's side."], "on DD-RSH-CAM": ["Our DFT code then relaxed the perfect cell and seven of the defect's structures in DD-RSH-CAM, on the same lattice. The perfect cell's atoms hardly moved. The valence-band top is the perfect cell's highest level, moved by DD-RSH-CAM's step from its k-point to the true top, and the gap of 1.6 eV is DD-RSH-CAM's by our DFT code. DD-RSH-CAM's share of exact exchange falls from 100% at short range to 9% at long range, which is the inverse of the crystal's electronic permittivity, and is half way between at 0.4 Å.", "At each structure's end our DFT code searched for a lower electronic state, with the net spin free. The atoms were held in that search, so it can miss a state that is lower only once they have moved. For the states that count it found none more than 0.03 eV lower.", "With r²SCAN, VASP also relaxed the states that are stable or nearly so in a larger supercell, of 128 atoms whose images lie 16.0 Å apart, and corrected them likewise. That changed their energies by +0.20 eV at +1, +0.16 eV at 0 and +0.14 eV at −1. In that cell they and the perfect crystal were last relaxed with four k-points in place of one, which by itself changed their energies by up to 0.14 eV, except that a state with a trapped or a widely spread carrier kept one, and takes that change from a state without it. DD-RSH-CAM wasn't run in that cell, and its energies at those charges are given the same changes. Any other charge takes the change of the nearest one that was repeated without a trapped carrier. Where its own hole is spread and not trapped, that state takes the change of the one without it.", "As the Fermi level rises through the gap, the defect's charge goes from +1 to 0, then −1. (+1/0) lies 0.17 eV above the valence-band top and 1.41 eV below the conduction-band bottom. (0/−1) lies 0.87 eV above the valence-band top and 0.70 eV below the conduction-band bottom.", "Counting from the valence-band top, the study from r²SCAN's energies, in HSE06's gap of 1.4 eV, has (+1/0) unsettled at 0.02 eV; (0/−1) at 0.91 eV. That puts (0/−1) 0.45 eV below HSE06's conduction-band bottom. That study's energy at a charge of 0 isn't plain r²SCAN's, whose self-interaction tends to spread a carrier. The trapped hole's energy is taken from its orbital, as calculated in the same structure without that carrier.", "At a charge of −3 it can rearrange, but the best such structure that was found misses being stable by 0.61 eV where it comes nearest: it has 4 Ga at 1.97 Å.", "The defect's own relaxation in DD-RSH-CAM gained 0.03 eV at +1, 0.04 eV at 0, 0.02 eV at −1, 0.04 eV at −2 and 0.02 eV at −3. With self-interaction taken out, the study in r²SCAN traps a hole 0.91 eV from the valence-band top, at a charge of 0. Methods can differ by half an eV or more on such a carrier, even on one structure.", "At a charge of 0 the defect can capture an electron from the conduction-band bottom, which frees 0.70 eV. The atoms then move, by 3.7 amu^½ Å in mass-weighted distance, and give 0.47 eV to phonons, so the emission peaks at 0.23 eV. Of that relaxation, 0.06 eV is the correction for the cell's size, mostly for the ions' polarisation beyond it. The motion and its forces are only those within the cell. By the forces that set off that motion, the phonons' mean energy is 32 meV, and so the Huang–Rhys factor is 15. That makes the band 0.29 eV wide at half its height in the cold, and 0.39 eV at 300 K. The two states' parabolas cross 0.03 eV up, which is the classical barrier to capture without light. Any error in DD-RSH-CAM's gap passes into these energies. Stiff modes rule the phonons' mean energy, so the Huang–Rhys factor is a lower bound. By these energies so much of what the capture frees goes to phonons that it would hardly give light, so its peak and width are only for information. This hybrid's light, as it's calculated here, wasn't checked against measurement. This capture's relaxation rests on one k-point in the first supercell, and has no usable check on more. ", "The search can miss holes that are trapped on separate anions, and the hybrid was given a further start for them only where its notes say so, on one choice of atoms. So a state with several holes may lie lower than any here, by some tenths of an eV or more, which would move or add levels on the valence band's side."]}, "run_times": ["HSE06 single point, with a search for lower states, in our DFT code (54 atoms): 340 s on 8 vCPUs (AMD EPYC).", "HSE06 relaxation, with a search for lower states, in our DFT code, 2 runs (54 to 55 atoms): 143 to 747 s each on 8 vCPUs (AMD EPYC, Intel Xeon).", "HSE06 band edges of the host in our DFT code (2 atoms): 9 s on 16 vCPUs (AMD EPYC).", "HSE06 relaxation, with a search for lower states, in our DFT code, 7 runs (55 atoms): 15 to 33 s each on one H200.", "DD-RSH-CAM single point, with a search for lower states, in our DFT code (54 atoms): 361 s on 8 vCPUs (AMD EPYC).", "DD-RSH-CAM relaxation, with a search for lower states, in our DFT code, 2 runs (54 to 55 atoms): 197 to 1,727 s each on 8 vCPUs (AMD EPYC, Intel Xeon).", "DD-RSH-CAM band edges of the host in our DFT code (2 atoms): 8 s on 16 vCPUs (AMD EPYC).", "DD-RSH-CAM relaxation, with a search for lower states, in our DFT code, 7 runs (55 atoms): 21 to 52 s each on one H200.", "HSE06 single point, with a search for lower states, in our DFT code (55 atoms): 10 s on one H200.", "DD-RSH-CAM single point, with a search for lower states, in our DFT code (55 atoms): 11 s on one H200.", "HSE06 single point of a reference in our DFT code (2 atoms): 8 s on 8 vCPUs (AMD EPYC).", "r²SCAN single point, with a search for lower states, in our DFT code, 4 runs (54 to 55 atoms): 45 to 180 s each on 8 vCPUs (AMD EPYC, Intel Xeon).", "r²SCAN single point of a reference in our DFT code (2 atoms): 3 s on 8 vCPUs (AMD EPYC)."]}